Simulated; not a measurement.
{"formula": "ScRu", "space_group": "Pm-3m", "property": "relaxed structure and ground state", "method": {"name": "PBEsol", "program": "VASP 6.6.1", "in_general": "The crystal is relaxed with density functional theory in VASP, a plane-wave PAW code, using PBEsol, a GGA functional, with spin. DFT starts from a learned potential's guess (PET-MAD or PET-OMat) where that lies near the starting structure, and from the starting structure too where the guess goes far. A few collinear magnetic orders are tried wherever a moment survives, and the relaxation keeps the starting symmetry unless such an order lowers it. All this is at 0 K, for perfectly ordered crystals, without zero-point energy, spin–orbit coupling, a Hubbard U or long-range dispersion forces. VASP gives the energies, forces and stresses, and our own optimiser moves the atoms and the cell, with the stress corrected for the finite cutoff."}, "structure": {"cell": {"a": 3.167}, "sites": [["Sc", "1a", 0, 0, 0], ["Ru", "1b", 0.5, 0.5, 0.5]], "relaxed_in": "PBEsol", "starting_structure": "a measured one from the Crystallography Open Database", "before_relaxation": {"space_group": "Pm-3m", "cell": {"a": 3.203}, "sites": [["Sc", "1a", 0, 0, 0], ["Ru", "1b", 0.5, 0.5, 0.5]]}}, "values": {"volume_Å3_per_atom": 15.88, "density_g_per_cm3": 7.63, "formation_energy_eV_per_atom": -0.494, "band_gap_eV": 0.0, "magnetic_order": "none"}, "measured": ["Measured at an unlisted temperature: a = 3.203 Å (Transactions of the Metallurgical Society of AIME 224, 1082, 1962; COD 1523180). The relaxed volume is 3.3% smaller."], "notes_on_the_results": {"notes": ["Relaxed ScRu: space group Pm-3m, 2 atoms in the primitive cell, 15.88 Å³ per atom, 7.63 g/cm³", "Neighbours: Sc has 8 Ru at 2.74 Å and 6 Sc at 3.17 Å. Ru has 8 Sc at 2.74 Å and 6 Ru at 3.17 Å.", "Formation energy: −0.494 eV per atom, from hcp Sc (space group P6_3/mmc) and hcp Ru (space group P6_3/mmc).", "Magnetism: no moments. No lower state came from starting with parallel or opposed spins.", "Band gap (PBEsol): none, so it is a metal. The density of states at the Fermi level, averaged over about 0.1 eV, is 0.96 per eV per atom."]}, "run_times": {"this_calculation": ["VASP, PBEsol single point, 9 runs (light settings): from 4 s (2 atoms, 1,458 k-points) to 36 s (4 atoms, 864 k-points, spin-polarised) on 16 vCPUs, summing to 2.3 min.", "The learned potential PET-OMat, finite-difference Hessian to precondition DFT's relaxation, 2 runs (2 atoms): 11 to 12 s each on 4 vCPUs (AMD EPYC).", "VASP, PBEsol relaxation, 2 runs (2 atoms, 3 steps): 20 s (1,458 k-points) and 28 s (3,456 k-points) on 16 vCPUs.", "VASP, PBEsol single point with band energies (2 atoms, 1,372 k-points, bands at 140 k-points): 14 s on 16 vCPUs (Intel Xeon).", "Together these used 55 vCPU-minutes."]}}